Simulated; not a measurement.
{"formula": "YBiSe3", "space_group": "P2_1/m", "property": "electric field gradients and quadrupole couplings", "method": {"name": "r²SCAN+rVV10", "program": "dft", "known_error": "In our tests on 74 crystals, 83 quadrupole couplings of various elements lay typically 10% from the measured ones, and within 25% four times in five, though small ones can be far off."}, "notes": ["The gradients are for atoms at rest. Vzz is the tensor's principal value of largest size. A coupling is the size of eQVzz/h, for the isotope's tabulated quadrupole moment Q (Stone, IAEA, INDC(NDS)-0833, 2021, and for Bi arXiv:2503.19488). A site's number counts its element's sites in the structure's order. The gradients are calculated with harder PAW data than usual, which can change the gradients at elements other than Bi by about a tenth.", "Spin–orbit coupling is left out, which can move the gradients at and beside Bi. In our tests it moved some heavy elements' by next to nothing, and Bi's in Bi₂Se₃ by over half.", "The remaining notes are on the crystal's structure and ground state.", "Without spin–orbit coupling, the gap in r²SCAN+rVV10 of a compound of Pb, Bi or Po can be far wider than the real one, as it is in PbTe and Bi₂Te₃.", "With spin–orbit coupling a gap in r²SCAN+rVV10 is usually too narrow, so it needn't be nearer the real one than the gap without."], "structure": {"cell": {"a": 7.117, "b": 4.118, "c": 10.389, "beta": 100.81}, "sites": [["Y", "2e", 0.235, 0.25, 0.4784], ["Bi", "2e", 0.3505, 0.25, 0.8555], ["Se", "2e", 0.5559, 0.25, 0.3531], ["Se", "2e", 0.748, 0.25, -0.0154], ["Se", "2e", 0.9761, 0.25, 0.6638]], "relaxed_in": "r²SCAN+rVV10", "starting_structure": "a calculated one from the Alexandria database"}, "values": {"sites": {"Y": {"Vzz_1e21_V_per_m2": 1.28, "asymmetry": 0.69}, "Bi": {"Vzz_1e21_V_per_m2": 7.9, "asymmetry": 0.06, "Vzz_axis": "towards a neighbouring Se", "isotope": "209Bi", "quadrupole_coupling_size_MHz": 80.6, "highest_NQR_line_MHz": 13.4}, "Se1": {"Vzz_1e21_V_per_m2": -8.56, "asymmetry": 0.44}, "Se2": {"Vzz_1e21_V_per_m2": -7.05, "asymmetry": 0.41}, "Se3": {"Vzz_1e21_V_per_m2": 9.46, "asymmetry": 0.51}}}, "ground_state": {"method": "r²SCAN+rVV10", "program": "dft", "energy_above_hull_meV_per_atom": 36, "magnetic_order": "none"}, "notes_on_the_results": {"notes": ["By Löwdin's projections, Bi's p orbital along the axis of Vzz holds 0.74 electrons, and the two across it 0.76 each on average. These counts move charge from anions to cations, so they compare only between sites with like neighbours, and to about 0.03 electron. In our tests an imbalance of under 0.2 electron followed the gradient poorly."]}, "run_times": {"this_property": ["r²SCAN+rVV10 single point with electric field gradients (10 atoms, 144 k-points, 800 eV cutoff): 40 s on 16 vCPUs (AMD EPYC).", "r²SCAN+rVV10 single point (10 atoms, 144 k-points): 14 s on 16 vCPUs (AMD EPYC).", "Together these used 14 vCPU-minutes."]}}